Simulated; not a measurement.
{"formula": "Au2ZnAl", "space_group": "Cm", "property": "electric field gradients and quadrupole couplings", "method": {"name": "r²SCAN", "program": "dft", "known_error": "These runs use's own PAW data, which differ from the ground state's."}, "notes": ["The gradients are for atoms at rest. Vzz is the tensor's principal value of largest size. A coupling is the size of eQVzz/h, for the isotope's tabulated quadrupole moment Q (Stone, IAEA, INDC(NDS)-0833, 2021). A site's number counts its element's sites in the structure's order.", "Spin–orbit coupling is left out, which can move the gradients at and beside Au. In our tests it moved some heavy elements' by next to nothing, and Bi's in Bi₂Se₃ by over half."], "caution": "Some of these results are doubtful; see the notes after them.", "values": {"sites": {"Au1": {"Vzz_1e21_V_per_m2": -18.7, "asymmetry": 0.37, "Vzz_axis": "towards a neighbouring Al", "isotope": "197Au", "quadrupole_coupling_size_MHz": 247, "highest_NQR_line_MHz": 126}, "Au2": {"Vzz_1e21_V_per_m2": -19.6, "asymmetry": 0.42, "Vzz_axis": "at 14° to its shortest bond (to Zn)", "isotope": "197Au", "quadrupole_coupling_size_MHz": 259, "highest_NQR_line_MHz": 133}, "Zn": {"Vzz_1e21_V_per_m2": -2.86, "asymmetry": 0.16, "isotope": "67Zn", "quadrupole_coupling_size_MHz": 8.44, "highest_NQR_line_MHz": 2.52}, "Al": {"Vzz_1e21_V_per_m2": -1.25, "asymmetry": 0.39, "isotope": "27Al", "quadrupole_coupling_size_MHz": 4.42, "highest_NQR_line_MHz": 1.29}}}, "structure": {"cell": {"a": 9.097, "b": 3.325, "c": 4.4, "beta": 104.63}, "sites": [["Au", "2a", 0, 0, 0], ["Au", "2a", 0.2354, 0, 0.6451], ["Zn", "2a", 0.4927, 0, 0.4886], ["Al", "2a", 0.7384, 0, 0.1532]], "relaxed_in": "r²SCAN", "starting_structure": "a calculated one from the Alexandria database"}, "ground_state": {"method": "r²SCAN", "program": "dft", "energy_above_hull_meV_per_atom": 39, "magnetic_order": "none"}, "notes_on_the_results": {"notes": ["By Löwdin's projections in the DFT code, Au1's d orbitals hold 9.68 electrons, and dxy + dx²−y² − (dxz + dyz)/2 − dz² is +0.04, with z along the axis of Vzz; Au2's d orbitals hold 9.67 electrons, and dxy + dx²−y² − (dxz + dyz)/2 − dz² is +0.01, with z along the axis of Vzz. These counts move charge from anions to cations, so they compare only between sites with like neighbours, and to about 0.03 electron. A positive imbalance makes Vzz more positive, but uneven p orbitals, which aren't counted, often outweigh it.", "The gradient at Au1 and Au2 is less sure than the known error says. Those of linear gold(I) were 11 to 38% too small, and those of square-planar gold(III) up to 1.9 mm/s off, most of all where the measured one is near zero.", "At Zn and Al, a coarser mesh of k-points may change the gradient by up to a quarter, or by 0.04 × 10²¹ V/m² where it is small.", "The remaining notes are on the crystal's structure and ground state.", "Another structure of this formula, one from Alexandria in space group P4mm, lies 27 meV per atom below the crystal."]}, "run_times": {"this_property": ["r²SCAN single point with electric field gradients (4 atoms, 16,000 k-points): 64 s on 16 vCPUs (Intel Xeon).", "r²SCAN single point with electric field gradients on a coarser k-mesh as a check (4 atoms, 6,480 k-points): 60 s on 4 vCPUs (Intel Xeon).", "r²SCAN single point (4 atoms, 3,120 k-points): 23 s on 16 vCPUs (Intel Xeon).", "Together these used 27 vCPU-minutes."]}}